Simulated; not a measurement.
{"formula": "RbZnPO4", "space_group": "P2_1", "property": "effective masses", "method": {"name": "r²SCAN without spin–orbit coupling or phonons, as the bare bands' conductivity masses, averaged over each edge's carriers at 300 K", "program": "The DFT code and BoltzTraP2 26.3.1", "known_error": "We have no test on bands as narrow as its holes', whose masses depend strongly on the functional, and whose real carriers often hop as small polarons, while in our tests the electrons' masses of 12 semiconductors were 8% off HSE06's."}, "notes": ["A carrier's mass is the harmonic mean over directions.", "The distance to the next band is the least at one k-point, among the states within 0.1 eV of the edge.", "Values are capped at 50 mₑ. A heavier mass is only rough, and the interpolation's noise can make it far too light.", "Coordinates of k are in the reciprocal axes of the conventional cell.", "The remaining notes are on the crystal's structure and ground state.", "The gap in r²SCAN is typically 20 to 30% too narrow, by our tests."], "values": {"electron_mass_mₑ": 0.49, "electron_masses_by_direction_mₑ": {"along b": 0.47, "at 18° from the normal to the ab plane": 0.48, "at 18° from a": 0.52}, "electron_density_of_states_mass_mₑ": 0.48, "effective_density_of_conduction_states_at_300_K_per_cm3": 8.4e+18, "conduction_bottom_at": "Γ", "distance_to_the_next_conduction_band_eV": 1.7, "hole_mass_mₑ": 4.7, "hole_masses_by_direction_mₑ": {"along b": 1.6, "at 2° from the normal to the bc plane": 49, "at 2° from c": "over 50"}, "hole_density_of_states_mass_mₑ": 7.4, "effective_density_of_valence_states_at_300_K_per_cm3": 5.1e+20, "valence_top_at": "zone-boundary point k = (0, 0, 0.5)", "distance_to_the_next_valence_band_eV": 0.06}, "structure": {"cell": {"a": 8.886, "b": 5.412, "c": 8.906, "beta": 90.34}, "sites": [["Rb", "2a", 0.0028, 0, 0.3124], ["Rb", "2a", 0.4902, 0.462, 0.801], ["Zn", "2a", 0.1706, 0.009, 0.9078], ["Zn", "2a", 0.3252, 0.465, 0.4233], ["P", "2a", 0.1906, 0.5066, 0.0985], ["P", "2a", 0.3063, 0.9729, 0.5785], ["O", "2a", 0.0333, 0.4761, 0.1682], ["O", "2a", 0.203, 0.3605, 0.9501], ["O", "2a", 0.221, 0.2157, 0.5439], ["O", "2a", 0.2239, 0.7606, 0.4961], ["O", "2a", 0.2236, 0.7831, 0.0693], ["O", "2a", 0.3095, 0.406, 0.2096], ["O", "2a", 0.3095, 0.9237, 0.7489], ["O", "2a", 0.4667, 0.998, 0.5192]], "relaxed_in": "r²SCAN", "starting_structure": "a calculated one from the Materials Project"}, "ground_state": {"method": "r²SCAN", "program": "dft", "energy_above_hull_meV_per_atom": 0, "magnetic_order": "none"}, "notes_on_the_results": {"notes": ["The valence band comes within 0.02 eV of its top at Γ too.", "Holes, whose edge lies at the zone-boundary point k = (0, 0, 0.5): 1.61 mₑ along b, 48.7 at 2° from the normal to the bc plane and 800 at 2° from c, with a harmonic mean of 4.66. Their band comes within 0.02 eV of that edge at Γ, where the gap counts as direct. Their density-of-states mass, with all bands and valleys, is 7.44 mₑ. At the edge's own wavevector, the next band lies 0.15 eV lower. Among the states within 0.1 eV of the edge, that vertical distance falls to about 0.06 eV."]}, "run_times": {"this_property": ["r²SCAN single point with band energies, 5 runs (28 atoms, 24 k-points): from 25 s (bands at 46 k-points) to 65 s (bands at 320 k-points) on 16 vCPUs (AMD EPYC), summing to 4.3 min.", "BoltzTraP2, band interpolation and Boltzmann transport (28 atoms, 9 bands, 325 irreducible k-points): 7 s on 4 vCPUs (AMD EPYC).", "Together these used 69 vCPU-minutes."]}}